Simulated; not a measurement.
{"formula": "Ca2MgPt4Ga3", "space_group": "P-4m2", "property": "Bader charges", "method": {"name": "r²SCAN, with Bader's analysis of the density", "program": "our DFT code", "known_error": "In our tests on over 100 crystals, our DFT code's and VASP's mean charges of an element differed by 0.01 e in the median, and by about 0.3 e at most, in perchlorates, where our DFT code's match a calculation with all the electrons."}, "notes": ["Sites are numbered by element in the order of the structure's list, and are given only where an element's atoms differ by 0.05 e or more.", "A Bader charge is not an oxidation state: in a salt it's usually smaller, and in an alloy it also counts how the atoms share the space.", "Our own script averages the atoms' charges, and gives any maximum of the density on a bond between two like atoms of a non-metal or metalloid to those atoms.", "Electrons between the atoms, as in an electride, count as an atom's unless the density has a maximum there.", "The values leave out spin–orbit coupling."], "values": {"mean_charges_e": {"Ca": 1.45, "Mg": 1.57, "Pt": -1.4, "Ga": 0.37}, "charges_of_unlike_sites_e": {"Pt1": -0.9, "Pt2": -0.9, "Pt3": -1.89, "Ga1": 0.23, "Ga2": 0.44}, "mean_basin_volumes_Å3": {"Ca": 13.6, "Mg": 5.8, "Pt": 27.1, "Ga": 15.6}}, "structure": {"cell": {"a": 4.112, "c": 11.13}, "sites": [["Ca", "2g", 0, 0.5, 0.2548], ["Mg", "1a", 0, 0, 0], ["Pt", "1c", 0.5, 0.5, 0.5], ["Pt", "1d", 0, 0, 0.5], ["Pt", "2g", 0, 0.5, 0.8551], ["Ga", "1b", 0.5, 0.5, 0], ["Ga", "2g", 0, 0.5, 0.6315]], "relaxed_in": "r²SCAN", "starting_structure": "a calculated one from the Alexandria database"}, "ground_state": {"method": "r²SCAN", "program": "our DFT code", "energy_above_hull_meV_per_atom": 3, "magnetic_order": "none"}, "run_times": {"this_property": ["Our DFT code, r²SCAN single point with Bader charges (10 atoms, 432 k-points): 33 s on 4 vCPUs (AMD EPYC)."]}}